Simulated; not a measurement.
{"formula": "Cd5OS4", "space_group": "I-4m2", "property": "point defect", "of": {"defect": "Co on Cd's site", "site": ["Cd", "4e", 0, 0, 0.2165]}, "method": {"name": "HSE06 supercell at one k-point, with the atoms held where r²SCAN left them after a search in PBEsol, and corrected for its size", "program": "VASP 6.6.1, with our DFT code for the band gap and the permittivities, our DFT code for the step to the valence-band top, and pydefect 0.10.1 for the correction", "known_error": "Twelve levels of V to Ni in five semiconductors, none an oxide or halide, lay 0.2 eV too near the valence band on average and up to 0.75. Any check of this hybrid's levels against measurement, here or in the notes, used r²SCAN's step from the supercell's highest filled level to the valence-band top. None was repeated with the hybrid's own step, which is used here. That step is calculated in our DFT code, and is taken to be the same in VASP."}, "notes": ["Where Co has a partly filled d or f shell, its levels are less sure, since its structures and spins come from semilocal functionals, and a hybrid too can misplace such a shell.", "Only the nearest neighbours are listed, so longer bonds may be left out.", "The remaining notes are on the crystal's structure and ground state.", "The gap of an oxide of Zn, Cd, In or tetravalent Sn in r²SCAN is often half the real one."], "values": {"host_band_gap_eV": 1.74, "stable_charges": [1, 0], "transition_levels": [{"charges": "+1/0", "above_valence_band_eV": 0.59, "below_conduction_band_eV": 1.15}]}, "structure": {"cell": {"a": 4.093, "c": 27.639}, "sites": [["Cd", "2a", 0, 0, 0], ["Cd", "4e", 0, 0, 0.2165], ["Cd", "4e", 0, 0, 0.3913], ["O", "2c", 0, 0.5, 0.25], ["S", "4f", 0, 0.5, 0.0543], ["S", "4f", 0, 0.5, 0.6627]], "relaxed_in": "r²SCAN", "starting_structure": "a calculated one, made by putting other elements into a structure from the Materials Project or the Crystallography Open Database and relaxing it with the learned potential PET-OMat"}, "ground_state": {"method": "r²SCAN", "program": "our DFT code", "energy_above_hull_meV_per_atom": 48, "magnetic_order": "none"}, "notes_on_the_results": {"notes": ["Charges from +3 to −1 were calculated, in a supercell of 90 atoms whose images lie 12.3 Å apart. There, at one mean-value k-point, away from Γ, VASP relaxed 28 defect structures with PBEsol, and then, with r²SCAN, the best at each charge that the defect held. A relaxation stops, often at its first step in the second functional, once it is predicted to gain under 4 meV more in the first or 8 meV in the second, and that gain is counted. One that runs out of steps may have up to 50 meV left. The size correction (after Kumagai and Oba) uses a static permittivity of 9.7 to 10.2 by axis. Of three sites it is on the one that is lowest at a charge of +1, by 0.39 and 0.45 eV in PBEsol. Its other charges were started only there, and on another site its levels may differ.", "VASP then ran HSE06 on five of the defect's structures and on the perfect cell, with the atoms held. Those are the states that were stable in r²SCAN or might become so, with any other spin that lay lowest in PBEsol but that neither of the two could hold, and the hybrid hasn't tested any other charge. The valence-band top is the perfect cell's highest level, moved by HSE06's own step from its k-point to the true top, and the gap of 1.7 eV is HSE06's by our DFT code. The step from the perfect cell's highest filled level to the valence-band top is 0.10 eV, by two HSE06 runs in our DFT code on r²SCAN's structures: the perfect supercell at its one k-point, and the crystal's own cell on a k-mesh. Having only one k-point shifts that level, usually downwards through the exact exchange, and counting the step from it cancels that error.", "As the Fermi level rises through the gap, the defect's charge goes from +1 to 0. (+1/0) lies 0.59 eV above the valence-band top and 1.15 eV below the conduction-band bottom. No negative state was found to be stable in the gap.", "Counting from the valence-band top, the study from r²SCAN's energies, in the same gap, has (+1/0) at 0.96 eV. That study's figures are by VASP.", "At a charge of +1, with four unpaired electrons and 78% of the atoms' spin on one Co, it has 2 O at 1.82 Å and 2 S at 2.34 Å, where Cd had 2 O at 2.25 Å and 2 S at 2.53 Å. At a charge of 0, with three unpaired electrons and 92% of the atoms' spin on one Co, it has 2 O at 1.97 Å and 2 S at 2.33 Å, where Cd had 2 O at 2.25 Å and 2 S at 2.53 Å.", "In HSE06 some of the charge is in a band at a charge of +3, +2 and −1, so those are left out."]}, "run_times": {"this_property": ["Our DFT code, r²SCAN single point (10 atoms, 49 k-points): 9 s on 4 vCPUs (AMD EPYC).", "Our DFT code, HSE06 single point with band energies (10 atoms, 81 k-points, bands at 1 k-point): 65 s on 16 vCPUs (AMD EPYC).", "Our DFT code, r²SCAN single point with band energies (10 atoms, 147 k-points, bands at 4 k-points): 14 s on 4 vCPUs (AMD EPYC).", "Our DFT code, r²SCAN DFPT Γ-point phonons, permittivity and Born charges with their ground state (10 atoms, 128 k-points, further k-points of its own for the field's response): 92 s on 16 vCPUs (AMD EPYC).", "pydefect, finite-size charge corrections, 34 runs: 2 to 4 s each on 4 vCPUs (AMD EPYC), summing to 95 s.", "Our DFT code, HSE06 single point of the perfect supercell for the step to the valence-band top (90 atoms, 1 k-point): 2.4 min on 16 vCPUs (Intel Xeon).", "Our DFT code, HSE06 single point with band edges for the step to the valence-band top (10 atoms, 72 k-points): 71 s on 16 vCPUs (Intel Xeon).", "Its runs, timed or not, include those on the perfect crystal, and the semilocal search for the defect's structures."]}}